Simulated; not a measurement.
{"formula": "CrB2", "space_group": "P6/mmm", "property": "sound speeds, the Debye temperature, and rough estimates of the thermal conductivity", "method": {"name": "Christoffel's equation for sound, starting from the crystal as relaxed in SCAN", "program": "VASP 6.6.1", "run_in": "SCAN", "by_quantity": ["Debye temperature, longitudinal speed of sound, transverse speed of sound: SCAN, from the elastic constants"], "in_general": "The elastic constants, from strained cells in the ground state's own method, give the speeds and the Debye temperature. Cahill's model gives the conductivity of a glass, and Slack's formula a rough one for the crystal, with no scattering calculated and the anharmonicity guessed from Poisson's ratio. In our test on 51 measured crystals, with r²SCAN's elastic constants, Slack's was typically off by a factor of 2.6, either way. The ground state's own program gives the stresses. Our own scripts fit the elastic constants to them, and apply the published formulas."}, "structure": {"cell": {"a": 2.954, "c": 3.081}, "sites": [["Cr", "1a", 0, 0, 0], ["B", "2d", "1/3", "2/3", 0.5]], "relaxed_in": "SCAN", "starting_structure": "a measured one from the Crystallography Open Database"}, "values": {"longitudinal_sound_speed_of_a_polycrystal_in_km/s": 9.74, "shear_sound_speed_of_a_polycrystal_in_km/s": 6.15, "Debye_mean_of_the_sound_speeds_in_km/s": 6.68, "highest_sound_speed_in_any_direction_in_km/s": 10.95, "lowest_sound_speed_in_any_direction_in_km/s": 5.23, "acoustic_impedance_of_a_polycrystal_in_MRayl": 51.1, "Debye_temperature_from_the_elastic_constants_in_K": 1005, "least_lattice_thermal_conductivity_at_300_K_by_Cahill's_model_in_W/(m_K)": 1.86, "lattice_thermal_conductivity_at_300_K_by_Slack's_formula_in_W/(m_K)": null}, "notes_on_the_results": {"notes": ["Sound, from the elastic constants by VASP's SCAN: in a polycrystal 9.74 km/s lengthwise and 6.15 in shear, from a bulk modulus of 233 GPa, a shear modulus of 199 GPa and a density of 5.25 g/cm³. Its acoustic impedance is 51.1 MRayl.", "The three waves' speeds in km/s are 10.95, 7.17 and 5.23 along a; 8.87, 5.23 and 5.23 along c. Over all directions they range from 5.23 to 10.95.", "Debye temperature: 1005 K, from a mean speed of 6.68 km/s, which is over the single crystal's directions and weights the slowest waves most.", "Cahill's model gives 1.86 W/(m K) at 300 K for the conductivity that its lattice would have as a glass, which is roughly the least that it could have.", "In SCAN it is a metal, whose electrons carry and scatter heat, so Slack's estimate is left out."]}, "run_times": {"this_calculation": ["The learned potential PET-OMat, finite-difference Hessian to precondition DFT's relaxation, 7 runs (6 atoms): 11 s each on 4 vCPUs (AMD EPYC), summing to 77 s.", "VASP, SCAN relaxation in a fixed cell for the elastic constants, 7 runs (6 atoms, 6,578 k-points, spin-polarised): from 12 min (2 steps) to 31 min (3 steps) on 32 vCPUs, summing to 2.9 h.", "Together these used 91 vCPU-hours."]}}